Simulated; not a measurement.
{"layers_of": "Cl", "formula": "Cl", "series": "Only the coverage changes.", "face": "NiAl(100)", "about": "Part of a network of reactions for the thermal atomic layer deposition of NiAl on itself. The slab was cut from the crystal at rev-vdW-DF2's lattice (a = 2.881 Å), and is 8.6 Å thick, with its lowest 57% of atoms held and Al outermost. In rev-vdW-DF2 its surface energy is 26% above that of the lowest face that was tried, (110), at chemical potentials midway between those of the film's equilibria with its two neighbouring solids. In rev-vdW-DF2's tests of this slab with Cl, CO and an adatom, a finer k-mesh than the energies' moved an energy of adsorption by up to 0.02 eV (1.4%), a wider cell (where the site was the same) by 0.007 eV (0.4%), and more held layers by 0.03 eV (1.9%), where the percentages are of those energies' mean size.", "method": "Plane-wave PAW DFT in our DFT code. rev-vdW-DF2 made the structures and vibrations, from starts that learned potentials proposed, and r²SCAN+rVV10, optB88-vdW and RPBE are single points on those structures. optB88-vdW is close kin to rev-vdW-DF2, so their agreement shows little. RPBE has no dispersion, so it binds large fragments too weakly, to the slab and to each other. A star marks what is adsorbed. Energies are electronic, with no zero-point energy unless they say so. PET-MAD ran with D3 dispersion. The slab is Al48Ni36, with its lowest 48 atoms held, in a cell of 1.00 nm² by 25 Å, with a dipole correction. Its k-mesh is 2×2 shifted for structures and 3×3 shifted for energies, which are extrapolated from a Gaussian smearing of 0.2 eV. Each energy had a search for lower electronic states. rev-vdW-DF2's also tested for a magnet, and the other methods have spin only where it found one. Each layer is the lowest that was found with every copy whole and touching the slab, and with no atom of the slab over about 1.8 Å from its site. It has to repeat with the cell, so an order that doesn't fit is missed. Copies may not come within bonding distance, of about 1.25 single bonds, except by metal, Si or B atoms, or as bare P. Nothing here tests a layer against breaking up, or against a compound of the film.", "known_errors": ["Against 9 binding energies of H, O and small molecules on Ru, Rh and Ir, derived from measurements, the mean absolute error was 0.33 eV (29% of the mean size) in rev-vdW-DF2, 0.49 (43%) in r²SCAN+rVV10, 0.33 (29%) in optB88-vdW and 0.29 (25%) in RPBE. In rev-vdW-DF2, all of them were too strong. RPBE's error is mostly that of NH₃ and two alkanes, which it binds too weakly or not at all. In rev-vdW-DF2, 7 differences between them of over 0.2 eV (0.61 on average) were 25% off, and 100% had the right sign. So rev-vdW-DF2 missed our pass mark (0.2 eV and 25%, with differences under 50% off and 85% right in sign). Trends between faces are barely tested. No measured case had a halogen, a precursor or a large ligand, or was on Mo or a compound.", "Against the 7 densest layers seen in vacuum on Ru and Rh, the mean absolute error was 0.10 of a layer (17% of the mean size) in rev-vdW-DF2, 0.14 (23%) in r²SCAN+rVV10, 0.10 (17%) in optB88-vdW and 0.08 (14%) in RPBE. Ours end where one more molecule binds by under 30 kT, partly at assumed temperatures, and Cl's and Br's were 56% and 31% too dense in rev-vdW-DF2, though slow sticking may limit the measured ones. Against 2 measured falls of binding with coverage on Ru, the mean absolute error was 0.18 eV (41% of the mean size) in rev-vdW-DF2, 0.15 (34%) in r²SCAN+rVV10, 0.18 (40%) in optB88-vdW and 0.07 (16%) in RPBE. So rev-vdW-DF2 met our pass mark (20% in the layers, and 0.2 eV and 50% in the falls). No measured case was of a large ligand, or on Mo or a compound.", "For 42 random fragments and faces, a search twice as long from another seed differed by 0.010 eV a copy on average over 216 counts (4% of their mean change with coverage), and 0.24 at worst, where no atom of the slab had moved by over 0.8 Å. Where one had, it was 0.037 eV a copy on average over 69 counts (11% of their mean change with coverage), and 0.23 at worst.", "In 54 random cases with no spin in the narrower cells, VASP's r²SCAN+rVV10 gave the changes in a copy's mean energy with coverage within 0.011 eV of this program's on average (2.4% of their mean size), and 0.05 eV at worst."], "search": "At each count the learned potential PET-MAD began 64 to 96 relaxations, of ordered and random arrangements and of changes to the lowest. Another learned potential also ranked the lowest, with short anneals. DFT relaxed up to 4 of each count, and a lower one may exist.", "reaction": "½ Cl2(g) → Cl*", "how_to_read": "A further copy's energy is the mean for those added since the row before. Structures have z from the clean slab's highest atom. Only the last listed copy vibrates, with everything else still, and it needn't be a typical one.", "clean_face_in_rev-vdW-DF2": {"sides_Å": [[10.39, 0.0], [-3.99, 9.59]], "repeats_of_its_smallest_cell": 12, "work_function_eV": 4.22, "highest_atoms_Å": "Ni 2.40 8.79 -1.36; Ni 4.79 7.19 -1.37; Ni 7.19 5.59 -1.36; Ni -1.60 7.99 -1.37; Ni 0.80 6.39 -1.37; Ni 3.20 4.79 -1.37; Ni 5.59 3.20 -1.37; Ni 7.99 1.60 -1.36; Ni -0.80 4.00 -1.36; Ni 1.60 2.40 -1.36; Ni 3.99 0.80 -1.37; Ni 0.00 0.00 -1.37; Al 2.80 6.79 0.00; Al 5.19 5.19 0.00; Al 7.59 3.59 0.00; Al -1.20 5.99 0.00; Al 1.20 4.40 0.00; Al 3.60 2.80 0.00; Al 5.99 1.20 0.00; Al 4.39 9.19 0.00; Al -0.40 2.00 0.00; Al 2.00 0.40 0.00; Al 0.40 8.39 0.00; Al 6.79 7.59 0.00"}, "layers": [{"copies": 1, "per_nm²": 1.0, "each_further_copy_eV": {"rev-vdW-DF2": -2.9, "r²SCAN+rVV10": -3.14, "optB88-vdW": -2.95, "RPBE": -2.58, "range": "0.56 eV, 19% of their mean size (0.24 eV without RPBE)", "signs": "agree"}, "in_rev-vdW-DF2": {"copies_by_their_bonds": {"Cl to 2 Al": 1}, "bonds_to_the_slab_Å": {"Cl–Al": "2.40"}, "mean_bader_charge_e": -0.88, "work_function_eV": 4.28, "largest_move_of_a_slab_atom_Å": 0.12, "the_last_copy's_wavenumbers_cm-1": "91 100 231", "structure_Å": "Cl 8.39 4.79 1.99"}}, {"copies": 3, "per_nm²": 3.0, "each_further_copy_eV": {"rev-vdW-DF2": -2.89, "r²SCAN+rVV10": -3.12, "optB88-vdW": -2.95, "RPBE": -2.6, "range": "0.52 eV, 18% of their mean size (0.23 eV without RPBE)", "signs": "agree"}, "mean_of_all_copies_eV": {"rev-vdW-DF2": -2.89, "r²SCAN+rVV10": -3.13, "optB88-vdW": -2.95, "RPBE": -2.59}, "in_rev-vdW-DF2": {"copies_by_their_bonds": {"Cl to 2 Al": 2, "Cl to 1 Al": 1}, "bonds_to_the_slab_Å": {"Cl–Al": "2.18 to 2.41"}, "to_the_nearest_other_copy_Å": "4.38", "mean_bader_charge_e": -0.86, "work_function_eV": 4.72, "largest_move_of_a_slab_atom_Å": 0.17, "the_last_copy_is_bonded": "Cl to 1 Al", "the_last_copy's_wavenumbers_cm-1": "51 55 294", "structure_Å": "Cl 7.16 0.42 1.95; Cl 0.03 5.17 1.95; Cl 6.79 7.59 2.35"}}, {"copies": 5, "per_nm²": 5.0, "each_further_copy_eV": {"rev-vdW-DF2": -2.81, "r²SCAN+rVV10": -3.02, "optB88-vdW": -2.88, "RPBE": -2.49, "range": "0.53 eV, 19% of their mean size (0.21 eV without RPBE)", "signs": "agree"}, "mean_of_all_copies_eV": {"rev-vdW-DF2": -2.86, "r²SCAN+rVV10": -3.09, "optB88-vdW": -2.92, "RPBE": -2.55}, "in_rev-vdW-DF2": {"copies_by_their_bonds": {"Cl to 2 Al": 3, "Cl to 1 Al": 2}, "bonds_to_the_slab_Å": {"Cl–Al": "2.17 to 2.40"}, "to_the_nearest_other_copy_Å": "3.68 to 4.38", "mean_bader_charge_e": -0.84, "work_function_eV": 5.11, "largest_move_of_a_slab_atom_Å": 0.19, "the_last_copy_is_bonded": "Cl to 1 Al", "the_last_copy's_wavenumbers_cm-1": "55 74 300", "structure_Å": "Cl 0.02 5.18 1.91; Cl 4.40 4.00 1.97; Cl 2.25 0.78 2.29; Cl 7.17 0.42 1.91; Cl 6.60 7.31 2.34"}}, {"copies": 7, "per_nm²": 7.0, "each_further_copy_eV": {"rev-vdW-DF2": -2.67, "r²SCAN+rVV10": -2.96, "optB88-vdW": -2.71, "RPBE": -2.18, "range": "0.78 eV, 30% of their mean size (0.29 eV without RPBE)", "signs": "agree"}, "mean_of_all_copies_eV": {"rev-vdW-DF2": -2.81, "r²SCAN+rVV10": -3.05, "optB88-vdW": -2.86, "RPBE": -2.45}, "in_rev-vdW-DF2": {"copies_by_their_bonds": {"Cl to 2 Al": 5, "Cl to 1 Al": 2}, "bonds_to_the_slab_Å": {"Cl–Al": "2.18 to 2.42"}, "to_the_nearest_other_copy_Å": "3.31 to 3.65", "mean_bader_charge_e": -0.83, "work_function_eV": 5.14, "largest_move_of_a_slab_atom_Å": 0.14, "the_last_copy_is_bonded": "Cl to 2 Al", "the_last_copy's_wavenumbers_cm-1": "97 131 247", "structure_Å": "Cl -0.80 5.94 2.20; Cl 2.50 3.58 1.90; Cl 6.29 4.40 1.90; Cl -0.79 2.05 2.20; Cl 4.99 0.08 1.88; Cl 3.80 7.91 1.88; Cl -2.80 8.79 1.85"}}, {"copies": 8, "per_nm²": 8.0, "each_further_copy_eV": {"rev-vdW-DF2": -2.51, "r²SCAN+rVV10": -2.75, "optB88-vdW": -2.6, "RPBE": -1.99, "range": "0.76 eV, 31% of their mean size (0.24 eV without RPBE)", "signs": "agree"}, "mean_of_all_copies_eV": {"rev-vdW-DF2": -2.77, "r²SCAN+rVV10": -3.01, "optB88-vdW": -2.83, "RPBE": -2.39}, "in_rev-vdW-DF2": {"copies_by_their_bonds": {"Cl to 1 Al": 4, "Cl to 2 Al": 4}, "bonds_to_the_slab_Å": {"Cl–Al": "2.16 to 2.45"}, "to_the_nearest_other_copy_Å": "3.44 to 3.45", "mean_bader_charge_e": -0.8, "work_function_eV": 5.56, "largest_move_of_a_slab_atom_Å": 0.13, "the_last_copy_is_bonded": "Cl to 1 Al", "the_last_copy's_wavenumbers_cm-1": "70 102 306", "structure_Å": "Cl 4.57 9.07 2.17; Cl 1.37 4.27 2.17; Cl -2.22 6.67 1.83; Cl 4.97 1.88 1.83; Cl 1.42 7.71 1.83; Cl 8.61 2.91 1.83; Cl 1.83 0.51 2.17; Cl 5.01 5.31 2.17"}}, {"copies": 9, "per_nm²": 9.0, "each_further_copy_eV": {"rev-vdW-DF2": -2.41, "r²SCAN+rVV10": -2.63, "optB88-vdW": -2.47, "RPBE": -1.75, "range": "0.88 eV, 38% of their mean size (0.22 eV without RPBE)", "signs": "agree"}, "mean_of_all_copies_eV": {"rev-vdW-DF2": -2.73, "r²SCAN+rVV10": -2.97, "optB88-vdW": -2.79, "RPBE": -2.32}, "in_rev-vdW-DF2": {"copies_by_their_bonds": {"Cl to 1 Al": 6, "Cl to 2 Al": 3}, "bonds_to_the_slab_Å": {"Cl–Al": "2.15 to 2.34"}, "to_the_nearest_other_copy_Å": "3.44", "mean_bader_charge_e": -0.79, "work_function_eV": 5.76, "largest_move_of_a_slab_atom_Å": 0.12, "the_last_copy_is_bonded": "Cl to 2 Al", "the_last_copy's_wavenumbers_cm-1": "141 153 269", "structure_Å": "Cl 4.16 8.83 2.08; Cl 5.42 5.54 2.08; Cl -0.17 2.34 2.08; Cl 0.63 8.73 2.08; Cl -1.43 5.64 2.08; Cl -2.80 8.79 1.80; Cl 1.99 5.59 1.80; Cl 3.36 2.45 2.08; Cl 6.79 2.39 1.80"}}, {"copies": 10, "per_nm²": 10.0, "each_further_copy_eV": {"rev-vdW-DF2": -0.86, "r²SCAN+rVV10": -0.95, "optB88-vdW": -0.86, "RPBE": -0.08, "range": "0.87 eV, 127% of their mean size (0.09 eV without RPBE)", "signs": "agree"}, "mean_of_all_copies_eV": {"rev-vdW-DF2": -2.54, "r²SCAN+rVV10": -2.77, "optB88-vdW": -2.6, "RPBE": -2.09}, "in_rev-vdW-DF2": {"copies_by_their_bonds": {"Cl to 2 Al": 6, "Cl to 1 Al": 4}, "bonds_to_the_slab_Å": {"Cl–Al": "2.14 to 2.59"}, "to_the_nearest_other_copy_Å": "3.04 to 3.07", "mean_bader_charge_e": -0.79, "work_function_eV": 5.65, "largest_move_of_a_slab_atom_Å": 0.13, "the_last_copy_is_bonded": "Cl to 2 Al", "the_last_copy's_wavenumbers_cm-1": "186 194 258", "structure_Å": "Cl 5.63 8.46 1.83; Cl 1.00 4.64 2.08; Cl 3.89 2.71 2.08; Cl 1.16 7.77 1.86; Cl 6.73 4.06 1.86; Cl 6.85 0.74 1.86; Cl -1.96 6.61 1.86; Cl 2.19 0.16 2.08; Cl -0.70 2.08 2.07; Cl 3.95 5.92 1.83"}}, {"copies": 12, "per_nm²": 12.1, "each_further_copy_eV": {"rev-vdW-DF2": -0.26, "r²SCAN+rVV10": -0.36, "optB88-vdW": -0.27, "RPBE": 0.53, "range": "0.89 eV, 251% of their mean size (0.10 eV without RPBE)", "signs": "differ, but only by RPBE's"}, "mean_of_all_copies_eV": {"rev-vdW-DF2": -2.16, "r²SCAN+rVV10": -2.37, "optB88-vdW": -2.21, "RPBE": -1.66}, "in_rev-vdW-DF2": {"copies_by_their_bonds": {"Cl to 2 Al": 6, "Cl to 1 Al": 6}, "bonds_to_the_slab_Å": {"Cl–Al": "2.13 to 2.26"}, "to_the_nearest_other_copy_Å": "2.88", "mean_bader_charge_e": -0.77, "work_function_eV": 5.84, "largest_move_of_a_slab_atom_Å": 0.11, "the_last_copy_is_bonded": "Cl to 2 Al", "the_last_copy's_wavenumbers_cm-1": "155 265 301", "structure_Å": "Cl 5.59 8.39 1.79; Cl 0.00 5.20 1.79; Cl 5.19 5.20 2.07; Cl 7.59 3.60 2.07; Cl 2.00 0.40 2.07; Cl 0.40 8.39 2.07; Cl 2.80 6.79 2.07; Cl -0.40 2.00 2.07; Cl 4.79 2.00 1.79; Cl 7.19 0.40 1.79; Cl 2.40 3.60 1.79; Cl -2.40 6.79 1.79"}}], "denser_layers": "With 13 copies DFT's relaxations left no such layer: one of the slab's atoms left its site (1 start). So the last row is where the search ended, and a real layer may saturate before or after it.", "whether_the_methods_agree_on_further_copies": {"margin_eV": 0.05, "on_each_member's_sign": {"agree": 7, "disagree": 1}, "on_each_pair's_order": {"agree": 27, "disagree": 0, "too_close_to_tell": 1}}, "run_times": ["a search for a fragment's layers with the learned potential PET-MAD (98 atoms): 1,899 s on 16 vCPUs (AMD EPYC).", "anneals by molecular dynamics, and relaxations with a learned potential, and not DFT, 10 runs (85 to 98 atoms): 84 to 141 s each on one shared H100.", "relaxations with a learned potential, and not DFT, 10 runs (85 to 98 atoms): 1 to 4 s each on one shared H100.", "rev-vdW-DF2 relaxation of a slab in our DFT code, 31 runs (84 to 98 atoms): 33 to 492 s each on 16 vCPUs (AMD EPYC, Intel Xeon).", "rev-vdW-DF2 single point on a slab in our DFT code, with a search for lower electronic states, 10 runs (84 to 96 atoms): 25 to 818 s each on 16 vCPUs (AMD EPYC, Intel Xeon).", "r²SCAN+rVV10 single point on a slab in our DFT code, with a search for lower electronic states, 9 runs (84 to 96 atoms): 103 to 215 s each on 16 vCPUs (AMD EPYC, Intel Xeon).", "optB88-vdW single point on a slab in our DFT code, with a search for lower electronic states, 9 runs (84 to 96 atoms): 31 to 152 s each on 16 vCPUs (AMD EPYC, Intel Xeon).", "RPBE single point on a slab in our DFT code, with a search for lower electronic states, 9 runs (84 to 96 atoms): 25 to 73 s each on 16 vCPUs (AMD EPYC, Intel Xeon).", "rev-vdW-DF2 force constants of an adsorbate by finite differences in our DFT code, 8 runs (85 to 96 atoms): 59 to 258 s each on 16 vCPUs (AMD EPYC, Intel Xeon)."]}